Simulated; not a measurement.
{"material": "Fm-3m HfC(100) on Pmmn Cu₃Al(001)", "family": "joints between two conductors", "design": {"substrate": "Cu3Al", "film": "HfC", "fit": 1}, "method": "One abrupt interface between two stoichiometric slabs in vacuum, at 0 K, with the film strained to the substrate. Indices are on the axes of each space group's standard setting. Each crystal was relaxed beforehand in r²SCAN+rVV10 in VASP. The learned potential PET-MAD ranked its faces and endings, and with D3 chose the arrangement, and but for magnetic metals and some other magnets set the film's thinning and inner displacements and each slab's far face, which DFT holds as they are. r²SCAN+rVV10 in our DFT code (PAW, 480 eV, dipole correction) relaxed up to 6 Å on each side of the interface, and the same atoms of each slab alone, for up to three pairs of endings. The values are those of the pair with the highest work of separation less the cost of its two cuts, which is the potential's less what the bare slabs gain in DFT.", "check_against_measurements": {"summary": "The works were compared with published values for 30 pairs. The 6 pairs of solid elements, whose values rest on estimated surface energies, were 0.27 J/m² off (root mean square), but the 24 of a metal on a carbide, nitride or boride, mostly measured as liquid drops and then raised by 28% (the median by which the solid metals' calculated surface energies exceed their liquids' measured surface tensions), were 1.3 J/m² too high on average, and their differences hardly beat predicting none (1.15 against 1.26 J/m²). The work functions of 41 faces, nearly all of elements, were 0.31 eV off, and 0.11 eV too low on average. Works between other compounds, and the distance, are unchecked. About a fifth of the library was added after this comparison: most of its magnets, ordered alloys and semimetals, every crystal of over 24 atoms, and those with Pr, Nd or a noble gas.", "properties": {"work of separation": {"bar": "missed, with an error in a change of 1.18 J/m², against a bar of 0.45 and 1.44 for predicting no change", "least_change_taken_as_resolved": "1.45 J/m²"}, "contact potential": {"bar": "missed, with an error in a change of 0.41 eV, against a bar of 0.30 and 0.82 for predicting no change", "least_change_taken_as_resolved": "0.45 eV"}}}, "warnings": ["Nothing tests how far the two crystals would react in time, or whether this interface could be grown. Other faces, endings or oxygen contents can give very different values."], "caution": "Some of these results are doubtful; see the notes after them.", "substrate": {"formula": "Cu3Al", "space_group": "Pmmn", "lattice_lengths_A": [4.175, 5.096, 4.498], "face": "(001)", "cells_in_the_ending": 1, "outer_planes_before_relaxing": "CuAl, Cu₂ at 0.8 Å, Cu₂ at 2.2 Å", "on_the_relaxed_bare_face": "each element's outermost atom lies at a depth of 0.0 Å for Al and 0.1 Å for Cu", "bare_work_function_eV": 4.5}, "film": {"formula": "HfC", "space_group": "Fm-3m", "lattice_lengths_A": [4.632, 4.632, 4.632], "face": "(100)", "cells_in_the_ending": 1, "outer_planes_before_relaxing": "HfC, HfC at 2.3 Å", "on_the_relaxed_bare_face": "each element's outermost atom lies at a depth of 0.0 Å for C and 0.1 Å for Hf", "note": "The lattice lengths are the unstrained crystal's, and the bare levels the strained film's.", "bare_work_function_eV": 4.14}, "fit": "8 cells of HfC(100) on 4 of Cu₃Al(001), with [01-1] along [110], in 85.1 Å² and 176 atoms; the film is strained by +2.5% and −3.2% in the plane and +0.4% along its normal", "values": {"work_of_separation_J_per_m2": 2.43, "shortest_distance_across_A": 1.98, "contact_potential_eV": -0.35}, "standard_errors": {}, "definitions": {"work_of_separation_J_per_m2": "The energy to part the interface into two relaxed slabs, with the film still strained.", "shortest_distance_across_A": "The shortest distance between an atom of the substrate and one of the film.", "contact_potential_eV": "The film's work function less the substrate's, on the bare faces that join."}, "search": ["the learned potential PET-MAD, with D3's dispersion, relaxed 32 placings of 2 pairs of endings, and has a work of separation of 2.71 J/m² for this one", "Cu₃Al ends, before relaxing and in one cell of its face, in CuAl, Cu₂ at 0.8 Å, Cu₂ at 2.2 Å", "HfC ends, before relaxing and in one cell of its face, in HfC, HfC at 2.3 Å"], "other_endings": ["in the same DFT with Cu₃Al ending in Cu₂, CuAl at 0.8 Å, CuAl at 2.3 Å, which ranks 0.26 J/m² behind: contact potential −0.67 eV and work of separation 2.15 J/m², with a bare work function of 4.81 eV for Cu₃Al and C–Al nearest across (its joined cell's furthest atom, of Al, moved 0.85 Å)"], "bonding": "shortest distance across 1.98 Å (C–Cu, the film's atom first); contacts within 1.17 times their covalent radii and 0.7 Å of both atoms' shortest: C–Cu 4.7 per nm² at 1.98–2.07 Å, C–Al 4.7 per nm² at 1.99–2.09 Å, Hf–Cu 10.6 per nm² at 2.68–3.11 Å", "structure": {"cell_A": [[4.175, 5.096, 0.0], [-8.35, 10.192, 0.0], [0.0, 0.0, 38.4]], "symbols": "Al Cu Cu Cu Cu Cu Cu Al Al Cu Cu Cu Cu Cu Cu Al Al Cu Cu Cu Cu Cu Cu Al Al Cu Cu Cu Cu Cu Cu Al Al Cu Cu Cu Cu Cu Cu Al Al Cu Cu Cu Cu Cu Cu Al Al Cu Cu Cu Cu Cu Cu Al Al Cu Cu Cu Cu Cu Cu Al Al Cu Cu Cu Cu Cu Cu Al Al Cu Cu Cu Cu Cu Cu Al Al Cu Cu Cu Cu Cu Cu Al Al Cu Cu Cu Cu Cu Cu Al Hf C Hf C Hf C Hf C Hf C Hf C Hf C Hf C Hf C Hf C Hf C Hf C Hf C Hf C Hf C Hf C Hf C Hf C Hf C Hf C Hf C Hf C Hf C Hf C Hf C Hf C Hf C Hf C Hf C Hf C Hf C Hf C Hf C Hf C Hf C Hf C Hf C Hf C Hf C Hf C", "substrate_atoms": 96, "positions_from_the_learned_potential_A": [[-2.09, 5.09, 7.6], [-2.09, 7.64, 7.64], [-4.17, 6.37, 8.24], [-4.17, 8.91, 8.24], [-2.09, 6.37, 9.79], [-2.09, 8.92, 9.79], [-0.0, 10.19, 10.47], [-4.18, 7.64, 10.5], [-2.09, 5.1, 11.98], [-2.09, 7.64, 11.98], [-4.18, 6.37, 12.71], [-4.18, 8.92, 12.71], [-2.09, 6.37, 14.16], [-2.09, 8.91, 14.16], [-4.14, 5.1, 14.88], [-4.22, 7.65, 14.97], [-2.07, 5.1, 16.32], [-2.14, 7.56, 16.32], [-4.21, 6.23, 17.22], [-3.94, 9.04, 17.18], [-2.1, 6.35, 18.53], [-1.06, 8.69, 18.1], [-4.27, 5.91, 19.65], [-2.85, 8.53, 19.59], [-2.09, 10.19, 7.6], [-2.09, 12.74, 7.64], [-4.17, 11.47, 8.24], [-4.17, 14.01, 8.24], [-2.09, 11.47, 9.79], [-6.26, 8.92, 9.79], [-4.18, 10.19, 10.47], [-4.18, 12.74, 10.5], [-2.09, 10.19, 11.98], [-2.09, 12.74, 11.98], [-4.18, 11.46, 12.71], [-4.18, 14.02, 12.71], [-2.09, 11.47, 14.16], [-6.26, 8.91, 14.16], [-4.16, 10.2, 14.9], [-4.16, 12.75, 14.97], [-2.01, 10.17, 16.26], [-2.07, 12.71, 16.55], [-4.21, 11.47, 17.18], [-4.17, 14.02, 17.23], [-2.28, 10.83, 18.58], [-5.24, 8.02, 18.79], [-4.57, 10.47, 19.6], [-3.33, 12.94, 19.51], [-6.26, 10.19, 7.6], [-6.26, 12.74, 7.64], [0.0, 1.28, 8.24], [0.0, 3.81, 8.24], [-6.26, 11.47, 9.79], [2.09, 3.82, 9.79], [-4.18, 15.29, 10.47], [-0.0, 2.55, 10.5], [-6.26, 10.19, 11.98], [-6.26, 12.74, 11.98], [0.0, 1.27, 12.71], [0.0, 3.83, 12.71], [-6.26, 11.47, 14.16], [2.09, 3.82, 14.16], [4.17, 5.09, 14.95], [-0.01, 2.55, 14.93], [-6.19, 10.15, 16.35], [2.05, 2.58, 16.36], [0.08, 1.22, 17.17], [-0.25, 3.7, 17.26], [-5.7, 12.67, 18.68], [3.41, 4.82, 19.56], [-6.75, 10.19, 18.72], [0.44, 2.2, 19.55], [2.09, 5.09, 7.6], [2.09, 7.64, 7.64], [0.0, 6.37, 8.24], [0.0, 8.91, 8.24], [2.09, 6.37, 9.79], [-2.09, 3.82, 9.79], [-0.0, 5.09, 10.47], [-0.0, 7.64, 10.5], [2.09, 5.1, 11.98], [2.09, 7.64, 11.98], [-0.0, 6.37, 12.71], [0.0, 8.92, 12.71], [2.09, 6.37, 14.16], [-2.09, 3.82, 14.16], [0.04, 5.09, 14.97], [-0.03, 7.67, 14.93], [2.1, 5.1, 16.51], [2.03, 7.64, 16.29], [0.03, 6.4, 17.15], [-3.02, 3.98, 18.2], [2.31, 6.9, 18.57], [-1.25, 4.19, 19.66], [1.19, 4.61, 18.85], [0.07, 6.71, 19.59], [-2.16, 6.33, 30.72], [-2.43, 8.56, 30.8], [-2.42, 8.56, 28.46], [-2.17, 6.33, 28.52], [-2.16, 6.33, 26.18], [-2.42, 8.56, 26.18], [-2.43, 8.55, 23.88], [-2.16, 6.33, 23.85], [-2.17, 6.32, 21.62], [-2.46, 8.55, 21.57], [-0.08, 8.88, 30.72], [-4.51, 6.01, 30.8], [-4.51, 6.01, 28.46], [-0.08, 8.88, 28.52], [-0.08, 8.88, 26.18], [-4.51, 6.01, 26.18], [-4.51, 6.01, 23.88], [-0.08, 8.88, 23.83], [-0.07, 8.9, 21.61], [-4.51, 6.0, 21.6], [-2.69, 10.79, 30.72], [-2.95, 13.02, 30.8], [-2.94, 13.02, 28.46], [-2.69, 10.79, 28.52], [-2.69, 10.79, 26.18], [-2.95, 13.02, 26.18], [-2.96, 13.01, 23.89], [-2.69, 10.78, 23.85], [-2.67, 10.79, 21.63], [-2.98, 13.01, 21.55], [-4.77, 8.24, 30.72], [-5.04, 10.47, 30.8], [-5.03, 10.47, 28.46], [-4.78, 8.24, 28.52], [-4.77, 8.24, 26.18], [-5.03, 10.47, 26.18], [-5.03, 10.47, 23.88], [-4.79, 8.24, 23.85], [-4.83, 8.23, 21.63], [-5.03, 10.46, 21.57], [-5.3, 12.7, 30.72], [2.79, 4.74, 30.8], [2.8, 4.74, 28.46], [-5.3, 12.7, 28.52], [-5.3, 12.7, 26.18], [2.8, 4.74, 26.18], [2.81, 4.74, 23.88], [-5.3, 12.7, 23.84], [-5.32, 12.69, 21.6], [2.81, 4.74, 21.54], [-7.38, 10.15, 30.72], [0.71, 2.19, 30.8], [0.71, 2.19, 28.46], [-7.38, 10.15, 28.52], [-7.38, 10.15, 26.18], [0.71, 2.19, 26.18], [0.7, 2.19, 23.89], [-7.38, 10.15, 23.85], [-7.35, 10.16, 21.64], [0.7, 2.19, 21.58], [0.44, 4.42, 30.72], [0.18, 6.65, 30.8], [0.19, 6.65, 28.46], [0.44, 4.42, 28.52], [0.45, 4.42, 26.18], [0.19, 6.65, 26.18], [0.19, 6.66, 23.89], [0.45, 4.42, 23.86], [0.5, 4.43, 21.66], [0.18, 6.67, 21.57], [2.53, 6.96, 30.72], [-1.9, 4.1, 30.8], [-1.9, 4.1, 28.46], [2.53, 6.96, 28.52], [2.53, 6.96, 26.18], [-1.9, 4.1, 26.18], [-1.9, 4.1, 23.88], [2.53, 6.97, 23.84], [2.53, 6.97, 21.59], [-1.89, 4.11, 21.57]], "relaxed_positions_A": [[-2.09, 5.09, 7.6], [-2.09, 7.64, 7.64], [-4.17, 6.37, 8.24], [-4.17, 8.91, 8.24], [-2.09, 6.37, 9.79], [-2.09, 8.92, 9.79], [-0.0, 10.19, 10.47], [-4.18, 7.64, 10.5], [-2.09, 5.1, 11.98], [-2.09, 7.64, 11.98], [-4.18, 6.37, 12.71], [-4.18, 8.92, 12.71], [-2.09, 6.37, 14.16], [-2.09, 8.91, 14.16], [-4.15, 5.11, 14.88], [-4.23, 7.66, 15.02], [-2.08, 5.11, 16.33], [-2.14, 7.57, 16.33], [-4.21, 6.23, 17.25], [-3.92, 9.04, 17.26], [-2.11, 6.36, 18.57], [-1.08, 8.68, 18.15], [-4.26, 5.87, 19.72], [-2.84, 8.52, 19.67], [-2.09, 10.19, 7.6], [-2.09, 12.74, 7.64], [-4.17, 11.47, 8.24], [-4.17, 14.01, 8.24], [-2.09, 11.47, 9.79], [-6.26, 8.92, 9.79], [-4.18, 10.19, 10.47], [-4.18, 12.74, 10.5], [-2.09, 10.19, 11.98], [-2.09, 12.74, 11.98], [-4.18, 11.46, 12.71], [-4.18, 14.02, 12.71], [-2.09, 11.47, 14.16], [-6.26, 8.91, 14.16], [-4.17, 10.2, 14.91], [-4.16, 12.74, 15.01], [-2.02, 10.18, 16.28], [-2.06, 12.72, 16.59], [-4.21, 11.49, 17.23], [-4.17, 14.02, 17.28], [-2.28, 10.83, 18.64], [-5.24, 7.99, 18.84], [-4.6, 10.48, 19.68], [-3.35, 12.93, 19.56], [-6.26, 10.19, 7.6], [-6.26, 12.74, 7.64], [0.0, 1.28, 8.24], [0.0, 3.81, 8.24], [-6.26, 11.47, 9.79], [2.09, 3.82, 9.79], [-4.18, 15.29, 10.47], [-0.0, 2.55, 10.5], [-6.26, 10.19, 11.98], [-6.26, 12.74, 11.98], [0.0, 1.27, 12.71], [0.0, 3.83, 12.71], [-6.26, 11.47, 14.16], [2.09, 3.82, 14.16], [4.16, 5.09, 14.97], [-0.01, 2.55, 14.95], [-6.18, 10.15, 16.38], [2.05, 2.59, 16.39], [0.09, 1.24, 17.21], [-0.29, 3.69, 17.31], [-5.72, 12.68, 18.71], [3.36, 4.83, 19.65], [-6.79, 10.2, 18.77], [0.42, 2.21, 19.62], [2.09, 5.09, 7.6], [2.09, 7.64, 7.64], [0.0, 6.37, 8.24], [0.0, 8.91, 8.24], [2.09, 6.37, 9.79], [-2.09, 3.82, 9.79], [-0.0, 5.09, 10.47], [-0.0, 7.64, 10.5], [2.09, 5.1, 11.98], [2.09, 7.64, 11.98], [0.0, 6.37, 12.71], [0.0, 8.92, 12.71], [2.09, 6.37, 14.16], [-2.09, 3.82, 14.16], [0.05, 5.09, 15.0], [-0.03, 7.67, 14.95], [2.1, 5.1, 16.55], [2.02, 7.62, 16.3], [0.02, 6.4, 17.2], [-3.04, 3.96, 18.21], [2.31, 6.92, 18.61], [-1.3, 4.21, 19.74], [1.14, 4.62, 18.88], [0.07, 6.73, 19.64], [-2.16, 6.34, 30.81], [-2.42, 8.57, 30.89], [-2.42, 8.57, 28.54], [-2.16, 6.34, 28.6], [-2.16, 6.34, 26.26], [-2.42, 8.57, 26.26], [-2.43, 8.56, 23.95], [-2.16, 6.34, 23.93], [-2.17, 6.33, 21.68], [-2.45, 8.56, 21.64], [-0.07, 8.89, 30.81], [-4.51, 6.02, 30.89], [-4.51, 6.02, 28.54], [-0.08, 8.89, 28.6], [-0.07, 8.89, 26.26], [-4.51, 6.02, 26.26], [-4.51, 6.02, 23.96], [-0.07, 8.88, 23.91], [-0.06, 8.9, 21.69], [-4.51, 6.0, 21.67], [-2.68, 10.8, 30.81], [-2.95, 13.03, 30.89], [-2.94, 13.03, 28.54], [-2.69, 10.8, 28.6], [-2.68, 10.8, 26.26], [-2.94, 13.03, 26.26], [-2.96, 13.02, 23.96], [-2.68, 10.8, 23.93], [-2.67, 10.8, 21.68], [-2.97, 13.02, 21.62], [-4.77, 8.25, 30.81], [-5.03, 10.48, 30.89], [-5.03, 10.48, 28.54], [-4.77, 8.25, 28.6], [-4.77, 8.25, 26.26], [-5.03, 10.48, 26.26], [-5.03, 10.48, 23.95], [-4.78, 8.25, 23.93], [-4.82, 8.24, 21.68], [-5.03, 10.47, 21.66], [-5.29, 12.71, 30.81], [2.8, 4.75, 30.89], [2.8, 4.75, 28.54], [-5.3, 12.71, 28.6], [-5.29, 12.71, 26.26], [2.8, 4.75, 26.26], [2.81, 4.75, 23.95], [-5.3, 12.71, 23.93], [-5.32, 12.7, 21.65], [2.82, 4.75, 21.64], [-7.38, 10.16, 30.81], [0.71, 2.2, 30.89], [0.71, 2.2, 28.54], [-7.38, 10.16, 28.6], [-7.38, 10.16, 26.26], [0.71, 2.2, 26.26], [0.71, 2.2, 23.96], [-7.38, 10.16, 23.92], [-7.36, 10.16, 21.69], [0.71, 2.2, 21.64], [0.45, 4.43, 30.81], [0.19, 6.66, 30.89], [0.19, 6.66, 28.54], [0.45, 4.43, 28.6], [0.45, 4.43, 26.26], [0.19, 6.66, 26.26], [0.19, 6.66, 23.96], [0.46, 4.43, 23.93], [0.48, 4.44, 21.72], [0.2, 6.68, 21.63], [2.53, 6.98, 30.81], [-1.9, 4.11, 30.89], [-1.9, 4.11, 28.54], [2.53, 6.98, 28.6], [2.54, 6.98, 26.26], [-1.9, 4.11, 26.26], [-1.89, 4.11, 23.95], [2.53, 6.98, 23.93], [2.53, 6.98, 21.65], [-1.87, 4.12, 21.66]], "largest_force_eV_per_A": 0.016}, "notes_on_the_results": {"warnings": ["The joined cell has rearranged, moving an atom of Cu in Cu₃Al by 1.9 Å, and another search could end elsewhere."]}, "run_times": ["structure search with the learned potential PET-MAD and D3 (176 atoms): 268 s on 16 vCPUs (AMD EPYC).", "r²SCAN+rVV10 relaxation of a slab in our DFT code, 5 runs (80 to 176 atoms): 92 to 1,454 s each on 16 vCPUs (AMD EPYC).", "r²SCAN+rVV10 single point of a slab in our DFT code, 2 runs (176 atoms): 473 to 517 s each on 60 vCPUs (AMD EPYC).", "r²SCAN+rVV10 single point of a slab in our DFT code, 3 runs (80 to 96 atoms): 98 to 247 s each on 16 vCPUs (AMD EPYC, Intel Xeon)."]}